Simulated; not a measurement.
{"film": "Co", "face": "Co(0001)", "precursor": "CoCl2", "co_reactants": ["O2"], "about": "A calculated cycle of thermal atomic layer deposition (ALD), in growth on one face of the film itself, so it says nothing of nucleation on another material. Its values are calculated, and use a measurement only where they say so. The precursor and the process may never have been tried, and volatility wasn't calculated. * marks an adsorbed species, (g) a gas and (s) a solid. Formulas show which atoms are joined, and no multiple bonds.", "caveat": "In rev-vdW-DF2's tests of this slab with Cl, CO and an adatom, a finer k-mesh than the energies' moved an energy of adsorption by up to 0.02 eV (1.2%), a wider cell (where the site was the same) by 0.01 eV (0.7%), and more held layers by 0.02 eV (0.9%), where the percentages are of those energies' mean size. r²SCAN+rVV10 makes the clean slab a stronger magnet than rev-vdW-DF2 does (1.80 μB an atom against 1.67), and can stand apart on it: counted from CH₄ and H₂, it puts a C atom 0.67 eV higher, against at most 0.13 on the pure metals without spin.", "series": ["Thermal ALD on Co(0001) with O2, in which the metal's precursor changes", "Thermal ALD on Co(0001) from CoCl2, in which the co-reactant changes", "Thermal ALD from CoCl2 and O2, in which the film or its face changes"], "conditions": "CoCl2 at 10 Pa for 2 s, then O2 at 100 Pa for 10 s, each followed by 5 s in vacuum. Single CoCl2 units are in equilibrium with larger molecules, which are taken to land as such units with no barrier.", "method": {"slab": "The slab was cut from the crystal at rev-vdW-DF2's lattice (a = 2.478, c = 4.003 Å), and is 6.0 Å thick, with its lowest 50% of atoms held. It's a magnet in rev-vdW-DF2, with up to 1.7 μB on an atom, and the learned potentials that proposed its structures take no spin.", "dft": "Plane-wave PAW DFT in our DFT code. Each adsorbed fragment and each step was calculated alone on a slab about 11 to 14 Å wide. Learned potentials proposed poses and paths, and rev-vdW-DF2 gave the structures and the adsorbates' harmonic vibrations. r²SCAN+rVV10, optB88-vdW and RPBE are single points on those. optB88-vdW is close kin to rev-vdW-DF2, so their agreement shows little. RPBE has no dispersion, and can leave a molecule unbound on those structures, which acts as a false barrier to its landing, so its kinetics means little for bulky precursors.", "network": "The steps were listed by rule: the loss of each ligand, the scissions of small fragments, chosen transfers of H and of ligands, and the ways to volatile products. A step outside that list may be faster. A metal complex or silane that any of our cycles doses is taken only in the pose in which it lands, even where a step makes it on the face. Some have a form that is lower by 0.2 to about 2 eV, so such a step can be far too slow.", "rates": "Harmonic transition-state theory, on the adsorbates' own modes less a saddle's lowest, with those under 50 cm⁻¹ raised to that, and ideal gases with their full entropy. There's no tunnelling, and equivalent paths count once. Diffusion and a molecule's landing in its adsorbed state are assumed to have no barrier. An atom joins or leaves a solid, with no barrier, as a bare adatom. On a flat face a lone one usually lies well above the solid, so the last ligand may leave more easily at a real step or island. A metal atom can also do so with one of the face's O, as at a kink, and in a further run with one halogen. Either can give etching, which may or may not be real. Where DFT's layers of a compound film's own elements, or of Al or Zn, gather into islands, atoms also pass straight between those and the solids, which can speed etching as well as growth, though a step's values are a lone adatom's. Other atoms first have to leave theirs.", "simulation": "Our own mean-field rate equations, with 15 sites a nm² and nothing fitted to measurements, ran from the clean face for up to 100 cycles. Residues can go on building up for thousands, so even a growth that isn't marked as still changing may later fall, or stop. By-products never return, one with a metal, Si or B but no C or H leaves no faster than its vapour pressure in that functional allows (where it isn't also a reactant, and the calculated solids and 100 Pa of O2 can make it up; RPBE's is often many powers of ten above the others', and can give false etching), and the face keeps its structure. In a cycle, residues stay on top and block the face, and a solid that their chemical potentials favour is only noted. The precursor was also run by itself, on the steps that all its cycles on this face share, and once more with its metal's carbides, nitrides, oxides and phosphides free to grow and one atomic layer of the film within reach. Any carbon of its own can also become graphite, with no barrier, in a third such run, and in no other. In those three its own O, and its N except on a nitride, are crowded as its other fragments are. No other solid has a surface of its own, so the model can miss the growth of an oxide that ends a real window. The cycles ended sooner only where they repeated exactly, or were very slow to integrate. Any others are marked as still changing if their deposit varied by over 5% plus 0.005 atoms a nm² in the last 30, unless they swing. A swing's mean can depend on the time steps. Bare foreign adatoms that are under 1e-20 a site name no solid, unless the face also holds islands of them, or bare carbon chains.", "crowding": "A fragment's binding weakens as in DFT's layers of it, or of one with the same two or more atoms other than H, and steeply beyond the densest, which a small cell can make too sharp for a large ligand. Any other, and NH3, is raised by the layer's spreading pressure times its van der Waals footprint, and if it's volatile by at most its binding. Any attraction in DFT's layers is left out, unless single atoms gather into islands. A gas with a calculated vapour pressure counts as volatile above 1e-4 Pa, a sharp switch that can itself start or stop the growth. Only this cycle's own layers lend their curves, so another cycle on this face may crowd the same fragment differently. A molecule that may lie on top of the layer takes almost no room, so one that evaporates slowly can pile up past a layer. A metal complex's saddle is raised as its reactants are, and any other by the mean of its two sides. There are no hydrogen bonds between unlike species, so NH3 and H2O are hindered too much. In 5678 of our rev-vdW-DF2 calculations of a fragment or a saddle in a layer of another, made after this rule was chosen, the mean rise was 0.52 eV, and 0.80 eV by this rule, whose mean error was 0.50 eV (77% of the rises' mean size). 40% of those layers were of O, CO, Cl or F, and 75% on pure metals. A full layer can jam, since a step's products need their whole size in it, which can give a false lack of growth. Growth can be very sensitive to those sizes: making one residue 7% smaller cut one cycle's a hundredfold, and giving fragments that differ only in H their own sizes, in place of one, moved some onsets by over 200 K, in several functionals alike. The model also assumes that H crowds only H, that bare metal atoms crowd only each other, that a co-reactant's own O, N, halogen, Si, B, Al or Zn species crowd only each other (but for O beside a halide or oxide precursor), and that all the rest crowd each other. In DFT's layers those groups do crowd each other. The assumption stands in for a real layer's defects and for reactions on top of it, so the groups' amounts can add up to more than a real face holds. One further run has a single group."}, "checks_against_measurements": ["This model missed our pass mark against published processes (70% of each outcome right, and temperatures within 50 K, better than guessing their median and 75% in order). So did an earlier version, whose cases guided its changes. It ran at its own doses, on flat faces, and is fitted to no case, but wasn't built blind to any. Growth counted, self-limited or not, at any temperature that the paper tried, unless one foreign solid stayed favoured. The figures are rev-vdW-DF2's. Its new cases are too few for a pass. Of 6 processes that grew the metal, it grew it in 3, but all of those are just old cases with one more dose. In 6 that grew an oxide or a nitride, it grew no metal, but nothing else either. For 7 precursors, its temperatures of decomposition were a mean 219 K from the published ones (42% of the absolute temperature; +162 K with its sign), or 120 K (23%; +40 K) if their carbon can become graphite, against 85 K for guessing their median. Many of the published ones are only upper bounds, and one is disputed. On the old cases, which are no test of the changes, it grew the metal in 19 of the 24 that did (RPBE in 4, and rev-vdW-DF2 in 2 if every adsorbate crowds every other), and wrongly in 3 of the 11 that didn't. It was off by 78 K (16%; +58 K) in 18 lowest reported temperatures of growth, against 47 K for guessing, and by 267 K (50%; +255 K) in 8 of decomposition, or 126 K (24%; +37 K) with graphite, against 86 K. Temperatures outside 50 to 650 °C count as those ends, and without graphite 9 of the 15 precursors didn't decompose below 650 °C. Most of the processes that grew the metal burn the ligands of Ru, Rh or Ir, and none confirms the model's growth from a chloride, or of a silicide or an aluminide.", "The model also missed our pass mark on published processes for Co, Cu, Ni, Pt, W and four nitrides, with no silicide or aluminide among them. They were listed beforehand, but the model was then changed after runs on closely related cycles, and a few weren't calculated. In rev-vdW-DF2 it grew the metal in 13 of 15 that did (7 if every adsorbate crowds every other, and 4 in RPBE), though two of those were only a Cu precursor's own decomposition. The count stayed at 13 until more of nitrogen's steps were added, which made it 14, but that came after these results had been seen, so the gain is no test. It grew the metal in just 2 of 12 more that had been set aside as poorer tests. It grew a conducting nitride in 2 of 10 that did, and only from 450 °C. Of 28 that gave an oxide, another nitride or nothing, it wrongly grew the conductor in 11 (4 with that crowding), and nothing in 14. With O₂ or O₃ as the only co-reactant, all 12 processes of Co, Cu, Ni and W really gave oxides, but it gave the metal in 7. It was off by a mean 122 K (23% of the absolute temperature; +89 K with its sign) in 11 lowest reported temperatures of growth, most of all on the nitrides, against 79 K for guessing their median. In 11 temperatures of decomposition, many only bounds and none on Cu or Ni, it was off by 264 K (51%; +264 K), or 135 K (26%; +84 K) with graphite, against 66 K. Those figures count as 650 °C the 2 that didn't grow below that, and the 7 that didn't decompose (1 with graphite).", "Against the tabulated enthalpies of 26 whole reactions of 12 precursors (halides, carbonyls and RuO₄), for each molecule of precursor, the mean absolute error was 1.57 eV (47% of the mean size) in rev-vdW-DF2, 1.59 (47%) in r²SCAN+rVV10, 1.94 (57%) in optB88-vdW and 1.76 (52%) in RPBE. Every one was too far uphill in every method, so the methods' spread doesn't show this error. VASP repeated three of them in all but RPBE, and was a further 0.05 to 0.36 eV uphill (2% to 13% of the error). In rev-vdW-DF2, 93 differences between them of over 0.3 eV (5.1 on average) were 15% off, and 95% had the right sign. So rev-vdW-DF2 missed our pass mark (0.5 eV and 15%). For 3 that burn two precursors' ligands, the mean absolute error was 5.53 eV (8.9% of the mean size) in rev-vdW-DF2, 4.46 (7.1%) in r²SCAN+rVV10, 5.67 (9.1%) in optB88-vdW and 4.88 (7.8%) in RPBE. So rev-vdW-DF2 missed our pass mark (the same).", "Against 15 barriers of small molecules on Ru, Rh, Ir and NiAl, derived from measurements (three are those of functionals that match molecular beams, one of them RPBE), the mean absolute error was 0.41 eV (46% of the mean size) in rev-vdW-DF2, 0.50 (55%) in r²SCAN+rVV10, 0.35 (39%) in optB88-vdW and 0.16 (18%) in RPBE. On average rev-vdW-DF2 put the 7 from the gas 0.56 eV (77%) too low, the 5 splittings on the surface 0.29 eV (31%) too low and the 3 recombinations 0.28 eV (22%) too high. In rev-vdW-DF2, 29 differences between them of over 0.2 eV (0.87 on average) were 58% off, and 86% had the right sign. So rev-vdW-DF2 missed our pass mark (0.2 eV and 25%, with differences under 50% off and 85% right in sign). RPBE met it. Trends between faces are barely tested. No measured case had a halogen, a precursor or a large ligand, or was on Mo or a silicide.", "Against 9 binding energies of H, O and small molecules on Ru, Rh and Ir, derived from measurements, the mean absolute error was 0.33 eV (29% of the mean size) in rev-vdW-DF2, 0.49 (43%) in r²SCAN+rVV10, 0.33 (29%) in optB88-vdW and 0.29 (25%) in RPBE. In rev-vdW-DF2, all of them were too strong. RPBE's error is mostly that of NH₃ and two alkanes, which it binds too weakly or not at all. In rev-vdW-DF2, 7 differences between them of over 0.2 eV (0.61 on average) were 25% off, and 100% had the right sign. So rev-vdW-DF2 missed our pass mark (0.2 eV and 25%, with differences under 50% off and 85% right in sign). Trends between faces are barely tested. No measured case had a halogen, a precursor or a large ligand, or was on Mo or a compound."], "this_network": {"fragments": 8, "steps": {"with a saddle": 3, "with no saddle on their lowest proposed path": 1, "dropped, since a fragment of theirs falls apart by itself": 1}, "layers": 2}, "how_steps_are_given": "Each functional's list is the reaction energy and the barrier (electronic, in eV), and log10 of the rate constant per second at 200, 300 and 400 °C. All are for the bare face, and count from reactants that lie apart, so crowding changes them. A rate is the constant times each reactant's coverage, and a landing's is for one site at its dose's pressure. The bonds and the prefactor are rev-vdW-DF2's, and the prefactor goes with the electronic barrier at 300 °C. The lists of fastest steps rank only scissions, chosen transfers and desorption, and not additions or most other reverse steps, which may be faster.", "cycle": {"simulation": "rev-vdW-DF2's at 400 °C", "outcome": "no growth of Co, with solid Co3O4 favoured", "route": "A closed route for one unit of film, which doesn't run at any useful rate. It's pieced together from the commonest steps in any of that simulation's cycles, with a preference for taking up a co-reactant and for ordinary by-products. On balance this route takes up no O2.", "net": {"reaction": "CoCl2(g) → Co(s) + Cl2(g)", "electronic energy, and free energy at 200, 300 and 400 °C with each gas at 1 bar, in eV": {"rev-vdW-DF2": [0.22, 0.44, 0.48, 0.53], "r²SCAN+rVV10": [1.02, 1.23, 1.28, 1.32], "optB88-vdW": [0.39, 0.61, 0.65, 0.7], "RPBE": [0.88, 1.1, 1.14, 1.19]}, "agreement": "The functionals agree on the sign at 300 °C, where they differ by up to 0.80 eV, or 90% of its mean size.", "by_other_methods": {"about": "Enthalpy at 298 K, partly from measurement. The gases and the solid's free atoms are in each method, in Gaussians, with rev-vdW-DF2's vibrations. The atoms condense by their elements' measured enthalpies of sublimation (CRC Handbook, 2000), and a compound forms from its elements in rev-vdW-DF2. It has no spin–orbit coupling, whose lowering of a heavy atom would put deposition further downhill. No rate or simulation uses it. Against the tabulated enthalpies of 12 reductions of gaseous halides and oxides by H₂, the mean absolute error was 0.46 eV (20% of the mean size) in ωB97M-V, 0.55 (23%) in ωB97M(2) and 0.35 (15%) in CCSD(T). So ωB97M-V missed our pass mark (0.5 eV and 15%). On the 26 reactions by which the slabs' methods were checked, the mean absolute error was 0.72 eV (21% of the mean size) in ωB97M-V, 0.85 (25%) in ωB97M(2) and 0.32 (9.4%) in CCSD(T). On the 3 that burn ligands, the mean absolute error was 1.68 eV (2.7% of the mean size) in ωB97M-V, 1.68 (2.7%) in ωB97M(2) and 0.32 (2.1%) in CCSD(T) (on the 1 that gave a value). No scored case had Rh or Ir. The double hybrid ωB97M(2) can break down on Ni and Co complexes: it gives 4.0 eV for Ni(CO)4 → Ni + 4 CO, over twice CCSD(T)'s 1.9. No scored case had Co.", "enthalpy_at_25_°C_eV": {"ωB97M-V": 0.98, "ωB97M(2)": 1.14}}}, "doses": [{"dose": "CoCl2", "sum": "CoCl2(g) → Co(s) + Cl2(g)", "steps": [{"step": "CoCl2(g) → CoCl2*", "rev-vdW-DF2": [-3.39, 0.0, 1.3, 2.7, 3.5], "r²SCAN+rVV10": [-3.11, 0.0, 2.1, 3.2, 3.7], "optB88-vdW": [-3.31, 0.0, 1.7, 3.0, 3.6], "RPBE": [-1.99, 0.0, 3.7, 3.8, 3.8]}, {"step": "CoCl2* → CoCl* + Cl*, with no saddle by assumption", "note": "Many starts of CoCl2* fell apart as they relaxed on the learned potential PET-MAD, so the simulation lets it split and rejoin with no saddle, beside any path that has one. DFT didn't test that.", "reaction_energy_eV": {"rev-vdW-DF2": 0.04, "r²SCAN+rVV10": -0.18, "optB88-vdW": 0.05, "RPBE": -0.19}}, {"step": "CoCl* → Co* + Cl*", "rev-vdW-DF2": [-0.14, 0.14, 10.5, 10.8, 11.0], "r²SCAN+rVV10": [-0.17, 0.06, 11.4, 11.5, 11.6], "optB88-vdW": [-0.09, 0.18, 10.1, 10.4, 10.6], "RPBE": [0.21, 0.5, 6.7, 7.6, 8.3], "bonds_at_the_saddle": "Co–Cl 3.10 Å", "log10_prefactor": 12.0}, {"step": "2 Cl* → Cl2(g)", "note": "No minimum was found for Cl2*, whose pieces stand for it.", "rev-vdW-DF2": [4.75, 4.75, -34.1, -25.4, -19.3], "r²SCAN+rVV10": [5.43, 5.43, -41.4, -31.4, -24.5], "optB88-vdW": [4.73, 4.73, -33.9, -25.2, -19.2], "RPBE": [3.79, 3.79, -23.9, -17.0, -12.2], "log10_prefactor": 16.3}, {"step": "Co* → Co(s)", "reaction_energy_eV": {"rev-vdW-DF2": -1.03, "r²SCAN+rVV10": -0.95, "optB88-vdW": -0.98, "RPBE": -0.94}}]}]}, "competing_reactions": {"fastest_steps_of_each_reactant_and_ligand": {"CoCl2*": [{"step": "CoCl2* → CoCl* + Cl*, with no saddle by assumption", "values": "as above"}, {"step": "CoCl2* → CoCl* + Cl*", "rev-vdW-DF2": [0.04, 0.23, 10.1, 10.5, 10.9], "r²SCAN+rVV10": [-0.18, 0.1, 11.5, 11.7, 11.8], "optB88-vdW": [0.05, 0.25, 9.9, 10.4, 10.7], "RPBE": [-0.19, 0.29, 9.6, 10.1, 10.5], "bonds_at_the_saddle": "Co–Cl 2.83 Å", "log10_prefactor": 12.6}, {"step": "CoCl2* → CoCl2(g)", "rev-vdW-DF2": [3.39, 3.39, -18.4, -12.3, -8.0], "r²SCAN+rVV10": [3.11, 3.11, -15.4, -9.8, -5.9], "optB88-vdW": [3.31, 3.31, -17.6, -11.6, -7.4], "RPBE": [1.99, 1.99, -3.5, 0.0, 2.5], "log10_prefactor": 17.5}], "O2*": [{"step": "O2* → 2 O*", "note": "Its lowest proposed path had no saddle. Any further barrier is the height of a pose on that path over the lowest one.", "rev-vdW-DF2": [-4.69, 0.0, 13.0, 13.1, 13.1], "r²SCAN+rVV10": [-4.82, 0.0, 13.0, 13.1, 13.1], "optB88-vdW": [-4.71, 0.0, 13.0, 13.1, 13.1], "RPBE": [-4.36, 0.0, 13.0, 13.1, 13.1], "log10_prefactor": 13.1}, {"step": "O2* → O2(g)", "rev-vdW-DF2": [0.83, 0.83, 7.4, 8.8, 9.8], "r²SCAN+rVV10": [0.85, 0.85, 7.2, 8.7, 9.7], "optB88-vdW": [0.87, 0.87, 7.0, 8.5, 9.5], "RPBE": [0.15, 0.15, 13.0, 13.1, 13.1], "log10_prefactor": 16.1}]}, "the_precursor_alone": {"about": "One dose and purge of the precursor on the clean face at 400 °C, in rev-vdW-DF2's simulation.", "gases_given_off_less_taken_up_per_nm2": {"CoCl2(g)": -11, "Cl2(g)": 9.1, "[CoCl2]2(g)": -1.3}, "left_on_each_nm2": {"Cl*": 8.2}, "doubt": "For its gases to leave at 400 °C, the model's crowding has to weaken their binding: Cl2's by at least 2.4 eV. On a real face they may stay, or react in another way.", "one_of_its_routes": "CoCl2(g) → Co(s) + Cl2(g)", "steps": [{"step": "CoCl2(g) → CoCl2*", "values": "as above"}, {"step": "CoCl2* → CoCl* + Cl*, with no saddle by assumption", "values": "as above"}, {"step": "CoCl* → Co* + Cl*", "values": "as above"}, {"step": "2 Cl* → Cl2(g)", "values": "as above"}, {"step": "Co* → Co(s)", "values": "as above"}]}, "by_thermodynamics": {"about": "Each reactant's most favourable overall reaction by itself or with the film, whatever its rate, among the calculated solids and this network's gases, by rev-vdW-DF2's free energy at 300 °C.", "CoCl2": {"reaction": "[CoCl2]2(g) → 2 CoCl2(s)", "electronic energy, and free energy at 200, 300 and 400 °C with each gas at 1 bar, in eV": {"rev-vdW-DF2": [-2.24, -1.0, -0.76, -0.52], "r²SCAN+rVV10": [-3.19, -1.95, -1.71, -1.47], "optB88-vdW": [-2.57, -1.34, -1.09, -0.85], "RPBE": [-0.48, 0.75, 1.0, 1.24]}, "agreement": "The functionals disagree on the sign at 300 °C, where they differ by up to 2.71 eV, or 238% of its mean size."}, "O2": {"reaction": "3/2 Co(s) + O2(g) → 1/2 Co3O4(s)", "electronic energy, and free energy at 200, 300 and 400 °C with each gas at 1 bar, in eV": {"rev-vdW-DF2": [-4.09, -3.09, -2.89, -2.7], "r²SCAN+rVV10": [-5.02, -4.02, -3.82, -3.63], "optB88-vdW": [-4.46, -3.46, -3.26, -3.07], "RPBE": [-3.03, -2.03, -1.83, -1.63]}, "agreement": "The functionals agree on the sign at 300 °C, where they differ by up to 1.99 eV, or 67% of its mean size."}}, "decomposition_in_the_gas": {"method": "Single points in Gaussian bases in our DFT code, on PBE0-D3(BJ) structures, for the single steps that a search with the learned potential OrbMol-v2 found likeliest. Saddles have transition-state theory's rates, and bonds that break without one a ceiling, from rejoining at every collision. The rates are for 10 Pa of the vapour in 100 Pa of N2, and are forward ones alone, so less is lost where the products rejoin. Surfaces, chains and routes of several steps aren't counted, and can be far faster. Against 5 measured rates of silanes' and aluminium alkyls' eliminations at high pressure, the rates were off by a mean factor of 18.1 in ωB97M-V, 19.8 in PBE0-D3(BJ) and 86.0 in r²SCAN-D4. As free-energy barriers, in ωB97M-V, 8 differences between them of over 0.2 eV (0.68 on average) were 29% off, and 100% had the right sign. So ωB97M-V missed our pass mark (tenfold, with differences under 50% off and 85% right in sign). No transition metal's rate was checked, nor the slowing at low pressure. These rates aren't in the simulation.", "CoCl2": {"fastest_at_400_°C": "CoCl2 → CoCl + Cl", "doubts": ["The splitting of Co2Cl4 isn't counted as decomposition. In ωB97M-V, under 0.1% of the formula units in 10 Pa are single CoCl2 at 100 °C, and 99.2% at 400 °C. The total lacks their reactions with each other, and the oligomers' own channels."], "log10 of a ceiling on the calculated channels' forward rate per second at 200, 300 and 400 °C": {"ωB97M-V": [-34.8, -26.1, -20.5], "PBE0-D3(BJ)": [-35.9, -26.8, -21.1], "r²SCAN-D4": [-36.8, -27.6, -21.7], "ωB97M(2)": [-34.3, -25.6, -20.1], "CCSD(T)": [-36.7, -27.6, -21.9]}}, "O2": {"fastest_at_400_°C": "O2 → 2 O", "log10 of a ceiling on the calculated channels' forward rate per second at 200, 300 and 400 °C": {"ωB97M-V": [-48.3, -38.7, -32.0], "PBE0-D3(BJ)": [-49.1, -39.4, -32.5], "r²SCAN-D4": [-51.4, -41.2, -34.1], "ωB97M(2)": [-47.9, -38.4, -31.7], "CCSD(T)": [-45.8, -36.6, -30.2]}}}}, "simulated_growth": {"about": "Simulated every 25 °C. Growth is the metal's atoms a nm² in the last cycle, and counts from 0.15. It's unlimited, as in chemical vapour deposition, if it's over 30 or if a dose of the precursor by itself still deposits over a quarter as much after 200 to 1,900 s of it, on the shared steps, which lack any traps or routes that this cycle's add. That deposit may then still be changing, by tenfold or more. What one reactant deposits otherwise is named at about that share, and etching is a net loss of the metal. Such rates assume an endless supply of gas. Self-limited growth needn't be saturated, since the cycle may clear the residues that stop a reactant by itself. A window is where growth is self-limited, the metal's share of the deposit is within 9 at.% of the film's, the precursor doesn't go on depositing with its residues, and no foreign solid is named. One is named only if it's favoured at the end of every dose (in unlimited growth, of the precursor's), among the elements and the incomplete set of compounds, nearly all binary, that were calculated. The face also has to hold over one atom a nm² of each of its foreign elements, even if only in whole ligands, so a solid may be favoured within a window too. Of several, the one that gains most for each of its atoms is named, though another may be more stable. All four functionals put every checked deposition from a halide, a carbonyl or RuO4 too far uphill, by about half of its enthalpy's mean size, so a lack of growth, or etching, may be false even where they agree.", "doubt": "With O2 or O3 alone, all 12 checked published processes of Co, Cu, Ni and W gave oxides, which can't grow in these cycles, so the growth of metallic Co is probably false. For this halide the functionals may err downhill. rev-vdW-DF2's enthalpy of 1/2 [CoCl2]2(g) → Co(s) + Cl2(g) at 25 °C is 0.99 eV, 40% under ωB97M-V's 1.66 (which uses the metal's measured sublimation), and optB88-vdW's is near it. So their growth, above all by the precursor alone, may be false or begin too cold. With no Hubbard U, rev-vdW-DF2 forms CoO from its elements with a static energy of -1.58 eV, 32% less in size than r²SCAN+rVV10's -2.33, so it may miss an oxide. CoO leaves as fast as its vapour pressure in the model allows at 650 °C in RPBE. That rate is an upper bound, and the pressure can be several powers of ten off, so any etching, onset or end of growth there is unsure. In rev-vdW-DF2 CoCl2's dose is over 10,000 times its vapour pressure at 50 to 225 °C, so it would probably just condense there. The model doesn't let it, so any growth there may be false.", "rev-vdW-DF2": {"outcomes": {"50 to 425 °C": "no growth of Co, with solid Co3O4 favoured", "450 to 650 °C": "unlimited growth, with solid Co3O4 favoured"}, "°C": [100, 150, 200, 250, 300, 350, 400], "Co in a cycle": [0, 0, 0, 0, 0, 0, 0], "Co from the precursor alone": [0, 0, 0, 0.024, 0.23, 1.8, 9.1], "at_400_°C_where_the_cycles_give_no_growth": {"left_on_each_nm2": {"O*": 14}, "most_limiting_step": "CoCl2* → CoCl* + Cl*, in the dose and purge of CoCl2. Its barrier on the bare face is 0.23 eV. Made ten times faster both ways, it raises the growth a few cycles later from 0.00027 to 0.0014, the most of 6 tried that pile up no residue. Over the last 20 of 200 more cycles the mean growth is 0.0014 with that haste, and 0.00027 without."}}, "r²SCAN+rVV10": {"outcomes": {"50 to 650 °C": "no growth of Co, with solid Co3O4 favoured"}, "°C": [100, 150, 200, 250, 300, 350, 400], "Co in a cycle": [0, 0, 0, 0, 0, 0, 0], "Co from the precursor alone": [0, 0, 0, 0, 0, 0, 0], "at_400_°C_where_the_cycles_give_no_growth": {"left_on_each_nm2": {"O*": 14}, "most_limiting_step": "CoCl2* → CoCl* + Cl*, in the dose and purge of CoCl2. Its barrier on the bare face is 0.10 eV. Made ten times faster both ways, it raises the growth a few cycles later from 0.0011 to 0.0023, the most of 6 tried that pile up no residue. Over the last 20 of 200 more cycles the mean growth is 0.0023 with that haste, and 0.0011 without."}}, "optB88-vdW": {"outcomes": {"50 to 450 °C": "no growth of Co, with solid Co3O4 favoured", "475 to 650 °C": "unlimited growth, with solid Co3O4 favoured"}, "°C": [100, 150, 200, 250, 300, 350, 400], "Co in a cycle": [0, 0, 0, 0, 0, 0, 0], "Co from the precursor alone": [0, 0, 0, 0.0066, 0.057, 0.33, 1.0], "at_400_°C_where_the_cycles_give_no_growth": {"left_on_each_nm2": {"O*": 14}, "most_limiting_step": "CoCl2* → CoCl* + Cl*, in the dose and purge of CoCl2. Its barrier on the bare face is 0.25 eV. Made ten times faster both ways, it raises the growth a few cycles later from 3e-05 to 0.00016, the most of 7 tried that pile up no residue. Over the last 20 of 200 more cycles the mean growth is 0.00016 with that haste, and 3e-05 without."}}, "RPBE": {"outcomes": {"50 to 525 °C": "no growth of Co, with solid Co3O4 favoured", "550 to 650 °C": "no growth of Co"}, "°C": [100, 150, 200, 250, 300, 350, 400], "Co in a cycle": [0, 0, 0, 0, 0, 0, 0], "Co from the precursor alone": [0, 0, 0, 0, 0, 0, 0], "at_400_°C_where_the_cycles_give_no_growth": {"left_on_each_nm2": {"O*": 9.9}, "most_limiting_step": "2 Cl* → Cl2(g), in the dose and purge of CoCl2. Its barrier on the bare face is 3.79 eV. Made ten times faster both ways, it raises the growth a few cycles later from 0.00035 to 0.0031, the most of 4 tried that pile up no residue. Over the last 20 of 200 more cycles the mean growth is 0.0031 with that haste, and 0.00035 without."}}, "rev-vdW-DF2, if every adsorbate crowds every other": {"50 to 425 °C": "no growth of Co, with solid Co3O4 favoured", "450 to 650 °C": "unlimited growth, with solid Co3O4 favoured"}, "rev-vdW-DF2, if a metal atom can join or leave the film with one halogen, as at a kink": {"50 to 425 °C": "no growth of Co, with solid Co3O4 favoured", "450 to 650 °C": "unlimited growth, with solid Co3O4 favoured"}}, "one_simulated_cycle": {"about": "Cycle 3 of rev-vdW-DF2's simulation at 400 °C, on each nm². Only the largest amounts are given.", "doses": [{"dose": "CoCl2", "gases_given_off_less_taken_up": {"O2(g)": 0.09}, "left_after_its_purge": {"O*": 13}}, {"dose": "O2", "gases_given_off_less_taken_up": {"O2(g)": -0.09}, "left_after_its_purge": {"O*": 14}}]}, "simulated_window_up_to_400_°C": {"rev-vdW-DF2": "none", "r²SCAN+rVV10": "none", "optB88-vdW": "none", "RPBE": "none", "agreement": "No functional has one.", "rev-vdW-DF2, if every adsorbate crowds every other": "none", "rev-vdW-DF2, if a metal atom can join or leave the film with one halogen, as at a kink": "none"}}